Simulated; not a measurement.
{"formula": "AuS", "space_group": "C2/m", "property": "dielectric response", "method": {"name": "r²SCAN perturbation theory for the field, and r²SCAN+rVV10 finite displacements for the vibrations, at 0 K", "program": "dft", "known_error": "In our tests against measurements, in r²SCAN, electronic permittivities over 5, in transition metals' compounds, were typically 16% too high (12 crystals), and static ones under 20 in those compounds were 13% off (10, mostly measured at room temperature)."}, "notes": ["In our tests on crystals that have gaps under 1.5 eV and no Pb or Bi, the electronic permittivity was up to 40% off.", "The indices and the reflectance, at normal incidence, hold well below the gap and above the vibrations, and the polarisability is by Clausius and Mossotti's relation. A single permittivity is a mean over directions, and the single index and the reflectance follow from the mean electronic permittivity. The principal indices are listed lowest first, and the birefringence is their spread.", "Tensors have x along a and y in the plane of a and b, and a Born tensor is that of the atom at its site's listed position, with a row for each direction of the field. An element's sites are numbered in the structure's order.", "The listed frequencies are harmonic, at Γ and transverse, with each degenerate set given once. Stability away from Γ wasn't calculated.", "The values leave out spin–orbit coupling."], "caution": "Some of these results are doubtful; see the notes after them.", "values": {"static_permittivity": 11.7, "electronic_permittivity": 11.0, "ionic_permittivity": 0.64, "refractive_index": 3.32, "principal_refractive_indices": [2.565, 3.47, 3.806], "birefringence": 1.24, "reflectance_below_the_gap": 0.289, "electronic_polarisability_Å3_per_formula_unit": 7.92, "static_permittivity_tensor": [[6.87, 0, 1.13], [0, 16.2, 0], [1.13, 0, 11.9]], "electronic_permittivity_tensor": [[6.83, 0, 1.13], [0, 14.5, 0], [1.13, 0, 11.8]], "born_charges_e": [{"site": "Au1", "mean": 0.11, "tensor": [[0.05, 0, -0.26], [0, 0.03, 0], [-0.13, 0, 0.23]]}, {"site": "Au2", "mean": 1.59, "tensor": [[0.18, 0, 0.09], [0, 3.81, 0], [0.47, 0, 0.77]]}, {"site": "S", "mean": -0.85, "tensor": [[-0.12, 0, 0.09], [0, -1.92, 0], [-0.17, 0, -0.5]]}], "infrared_active_frequencies_cm-1": [62, 79, 125, 316, 326, 344], "permittivity_that_each_adds": [0.01, 0.05, 0.0, 0.01, 0.54, 0.03], "other_optical_frequencies_cm-1": [278, 285, 355], "highest_polar_longitudinal_frequency_cm-1": 346}, "structure": {"cell": {"a": 8.185, "b": 3.503, "c": 6.198, "beta": 103.95}, "sites": [["Au", "2a", 0, 0, 0], ["Au", "2d", 0, 0.5, 0.5], ["S", "4i", 0.1454, 0, 0.7252]], "relaxed_in": "r²SCAN+rVV10", "starting_structure": "a calculated one from the Open Quantum Materials Database"}, "ground_state": {"method": "r²SCAN+rVV10", "program": "dft", "energy_above_hull_meV_per_atom": 0, "magnetic_order": "none"}, "notes_on_the_results": {"notes": ["Light that passes straight through the layers has indices of 3.219 and 3.806, which differ by 0.586. The least direct gap is only 1.32 eV in r²SCAN+rVV10, whose gaps are usually too narrow, so the electronic permittivity and the figures that grow with it may be too large. In our tests r²SCAN's ε∞ was 7% above measurement in GaAs, but 29% in Cu₂O, whose band edge has d states.", "For a field straight across the layers the static permittivity is 7.69. Of the 0.64 that the ions add to the mean permittivity, 0.54 comes from the vibration at 326 cm⁻¹ (kinetic energy 79% S and 21% Au). The polar vibrations' mean frequency, weighted by what each adds and taken over inverse squares, is 219 cm⁻¹. That leaves out those under 79 cm⁻¹, which together add only 0.01.", "The lowest optical vibration's kinetic energy is 94% Au, and the highest one's 100% S.", "The structure's symmetry forbids piezoelectricity.", "The remaining notes are on the crystal's structure and ground state.", "At its size, the gap in r²SCAN+rVV10 is typically 20 to 40% too narrow, by our tests, and can be under half the real one."]}, "run_times": {"this_property": ["r²SCAN+rVV10 finite-difference Γ-point phonons with their ground state (4 atoms, 240 k-points): 18 s on 16 vCPUs (AMD EPYC).", "r²SCAN DFPT permittivity and Born charges with their ground state (4 atoms, 240 k-points, further k-points of its own for the field's response): 23 s on 16 vCPUs (AMD EPYC).", "Together these used 11 vCPU-minutes."]}}